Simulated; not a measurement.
{"formula": "Ba2GeP2", "space_group": "P2_1/c", "property": "doping limits", "method": {"name": "r²SCAN+rVV10 supercells of the charged native defects, at one k-point, corrected for their size, and set against HSE06's band edges", "program": "VASP 6.6.1, with our DFT code for the band edges and the permittivity, and pydefect 0.10.1 for the correction", "known_error": "Where two crystals' limits differed by 0.75 eV or more, the one with the lower value had reached the higher measured carrier density in 26 of 26 p-type pairs, mostly against three oxides, and 36 of 47 n-type ones, and in wide gaps the limits can be too hopeful by 0.7 eV or more."}, "notes": ["The limits are from vacancies of Ba, Ge and P; the vacancy of a whole Ge₂ group; interstitial Ba, Ge and P; the antisites Ba on Ge, Ba on P, Ge on Ba, Ge on P, P on Ba and P on Ge. Net charges are in brackets, with any spin. The elements' usual charges are no guide here, so each is taken with its electrons paired at growing charges of both signs, up to one that is too great for it, and beyond 4 only as far as its ions' full charges lead. One that involves only Ba keeps its usual charge, though. Unpaired electrons are tried where one of those states has a level for them. A listed state needn't be the defect's stable one anywhere in the gap, and at a high charge may include carriers that the host traps beside it. A defect that rebuilds its bonds in a way that wasn't calculated may cost less, which would make a limit too hopeful. No group was calculated as an interstitial. The supercell has 60 atoms, and its images lie 9.5 Å apart. There, at one mean-value k-point, away from Γ, VASP relaxed 198 defect structures with PBEsol, and then, with r²SCAN+rVV10, each defect's best at each charge that it held. A relaxation stops, often at its first step in the second functional, once it is predicted to gain under 4 meV more in the first or 8 meV in the second, and that gain is counted. One that runs out of steps may have up to 50 meV left. The size correction (after Kumagai and Oba) uses a static permittivity of 14.8 to 19.2 by axis.", "A limit is the Fermi level at which the first of these native defects costs nothing, and says nothing of whether a dopant dissolves or is shallow."], "caution": "The crystal's structure or ground state is in some doubt; see the notes after the results.", "values": {"host_band_gap_eV": 0.94, "p_type_limit_above_valence_band_eV": -0.16, "n_type_limit_below_conduction_band_eV": -0.5, "growth_for_these_limits": "the best for each doping"}, "structure": {"cell": {"a": 8.561, "b": 9.536, "c": 7.493, "beta": 105.97}, "sites": [["Ba", "4e", 0.0077, 0.1427, 0.2611], ["Ba", "4e", 0.4805, 0.6628, 0.0993], ["Ge", "4e", 0.357, 0.0296, 0.9737], ["P", "4e", 0.2369, 0.5988, 0.6582], ["P", "4e", 0.2446, 0.096, 0.6726]], "relaxed_in": "r²SCAN+rVV10", "starting_structure": "a calculated one from the Materials Project"}, "ground_state": {"method": "r²SCAN+rVV10", "program": "our DFT code", "energy_above_hull_meV_per_atom": 0, "magnetic_order": "none"}, "notes_on_the_results": {"notes": ["Aligned by the mean electrostatic potential, HSE06's valence-band top lies 0.19 eV below r²SCAN+rVV10's, and its conduction-band bottom 0.10 eV above r²SCAN+rVV10's, whose gap is 0.65 eV with the supercell's settings. The chemical potentials are bounded by the crystal's competing phases, calculated in our DFT code with r²SCAN+rVV10 at 0 K. Any lower form of its own formula is ignored.", "p-type limit: −0.16 eV, counted from the valence-band top into the gap, and so inside the band. Only with the Fermi level there would the P vacancy (+) and P on Ge (+) cost nothing. By HSE06's edges that is too near the edge to tell whether p-type doping is hindered. This is in the growth that favours p-type doping most, with chemical potentials, counted from the elements at 0 K, of −1.48 eV for Ba, −0.23 eV for Ge and −1.08 eV for P, in equilibrium with solid BaGe₂ from the Materials Project.", "In that growth, with the Fermi level at the valence-band top, the formation energies, in the order in which the donors would pin it, are 0.16 eV for the P vacancy (+), 0.16 eV for P on Ge (+), 2.05 eV for Ba on P (3+), 0.74 eV for Ge on P (+), 1.55 eV for interstitial Ge (2+), 2.39 eV for interstitial P (3+), 2.14 eV for interstitial Ba (2+), 2.27 eV for Ba on P (2+, spin 1/2), 2.36 eV for interstitial P (2+, spin 1/2), 2.38 eV for Ge on Ba (2+), 3.69 eV for P on Ba (3+), 3.26 eV for P on Ba (2+, spin 1/2), 3.39 eV for the Ge vacancy (2+), 1.74 eV for interstitial P (+), 1.80 eV for interstitial Ge (+, spin 1/2), 2.18 eV for Ge on Ba (+, spin 1/2), 2.52 eV for Ba on P (+), 2.64 eV for interstitial Ba (+, spin 1/2) and 2.95 eV for P on Ba (+). Where a defect costs more at a greater charge, by these energies it never takes that charge with the Fermi level in the gap. Around the P vacancy (+), its nearest Ge (at first 2.29 Å away) moves about 0.2 Å inwards.", "n-type limit: −0.50 eV, counted from the conduction-band bottom into the gap, and so inside the band. Only with the Fermi level there would the Ba vacancy (2−) and the Ge vacancy (4−) cost nothing. This is in the growth that favours n-type doping most, with chemical potentials, counted from the elements at 0 K, of −1.92 eV for Ba, −0.01 eV for Ge and −0.75 eV for P, in equilibrium with solid BaGe₂ from the Materials Project.", "In that growth, with the Fermi level at the conduction-band bottom, the formation energies, in the order in which the acceptors would pin it, are 1.00 eV for the Ba vacancy (2−), 2.00 eV for the Ge vacancy (4−), 0.52 eV for Ge on P (−), 1.61 eV for the Ge vacancy (3−, spin 1/2), 2.37 eV for Ge on Ba (4−), 1.95 eV for Ge on Ba (3−, spin 1/2), 1.96 eV for the P vacancy (3−), 2.72 eV for the Ge₂ vacancy (4−), 0.69 eV for P on Ge (−), 1.48 eV for the Ge vacancy (2−), 3.79 eV for P on Ba (5−), 2.35 eV for P on Ba (3−), 3.20 eV for interstitial Ge (4−), 1.61 eV for Ge on Ba (2−, spin 1), 3.27 eV for Ba on Ge (4−), 1.73 eV for the P vacancy (2−, spin 1/2), 0.87 eV for the P vacancy (−), 2.62 eV for interstitial P (3−), 2.89 eV for interstitial Ge (3−, spin 1/2), 2.92 eV for the Ge₂ vacancy (3−, spin 1/2), 3.00 eV for Ba on Ge (3−, spin 1/2), 2.19 eV for P on Ba (2−, spin 1/2), 2.23 eV for interstitial Ge (2−), 2.33 eV for interstitial P (2−, spin 1/2), 1.37 eV for the Ba vacancy (−, spin 1/2), 2.76 eV for Ba on Ge (2−), 1.57 eV for Ge on Ba (−, spin 1/2), 3.28 eV for the Ge₂ vacancy (2−, spin 1), 2.08 eV for interstitial Ge (−, spin 1/2), 2.10 eV for interstitial P (−), 2.39 eV for P on Ba (−), 2.92 eV for Ba on Ge (−, spin 1/2), 3.84 eV for Ba on P (−) and 4.17 eV for the Ge₂ vacancy (−, spin 3/2). Where a defect costs more at a greater charge, by these energies it never takes that charge with the Fermi level in the gap. Around the Ba vacancy (2−), its 6 nearest P (at first 3.20 to 3.60 Å away) move about 0.15 Å outwards, its 4 nearest Ge (at first 3.36 to 3.74 Å away) move about 0.05 Å inwards, and its nearest Ba (at first 3.50 Å away) moves about 0.45 Å inwards.", "The Ge vacancy (4+), the Ge vacancy (3+), the Ge vacancy (+), the P vacancy (3+), the P vacancy (2+), the Ge₂ vacancy (2+), the Ge₂ vacancy (+), interstitial Ge (4+), interstitial Ge (3+), Ba on Ge (2+), Ba on Ge (+), Ba on P (5+), Ba on P (4+), Ge on Ba (4+), Ge on Ba (3+), Ge on P (3+), Ge on P (2+), P on Ge (3+) and P on Ge (2+) are left out, since each doesn't hold that charge here, and takes electrons from the valence band or from distant atoms. The Ge₂ vacancy (6−), the Ge₂ vacancy (5−), Ba on P (3−), Ba on P (2−), Ge on P (3−), Ge on P (2−), P on Ba (4−), P on Ge (3−) and P on Ge (2−) are left out, since each doesn't hold that charge here, and gives electrons to the conduction band or to distant atoms. Whether a defect holds a charge was tested only in PBEsol or r²SCAN, so a state that is left out might be held with the Fermi level between r²SCAN's band edge and HSE06's. Both limits lie beyond r²SCAN's own band edges, so such a state could pin the Fermi level sooner. A hole or an electron in a wide orbital that is made of a band's own states is taken to move with that band's edge from r²SCAN to HSE06. The formation energies above include that change, which is 0.75 eV for the Ge vacancy (2+), 0.38 eV for Ge on Ba (2+), 0.19 eV for Ge on Ba (+, spin 1/2), 0.38 eV for P on Ba (3+), 0.40 eV for the P vacancy (3−), 0.30 eV for the P vacancy (2−, spin 1/2), 0.19 eV for the Ge₂ vacancy (−, spin 3/2), 0.20 eV for interstitial Ge (2−), 0.40 eV for interstitial Ge (4−), 0.10 eV for interstitial Ge (−, spin 1/2), 0.30 eV for interstitial Ge (3−, spin 1/2), 0.20 eV for interstitial P (3−), 0.10 eV for interstitial P (2−, spin 1/2), 0.20 eV for Ba on Ge (4−), 0.10 eV for Ba on Ge (3−, spin 1/2), 0.20 eV for Ge on Ba (4−), 0.10 eV for Ge on Ba (−, spin 1/2), 0.20 eV for Ge on Ba (3−, spin 1/2) and 0.20 eV for P on Ba (5−).", "The remaining notes are on the crystal's structure and ground state.", "At its size, the gap in r²SCAN+rVV10 is typically 20 to 40% too narrow, by our tests, and can be under half the real one."]}, "run_times": {"this_property": ["Our DFT code, r²SCAN single point (20 atoms, 20 k-points): 18 s on 4 vCPUs (AMD EPYC).", "Our DFT code, r²SCAN single point (20 atoms, 72 k-points): 11 s on 16 vCPUs (AMD EPYC).", "Our DFT code, r²SCAN single point with band energies, 5 runs (20 atoms): from 12 s (36 k-points, bands at 4 k-points) to 28 s (40 k-points, bands at 103 k-points) on 16 vCPUs, summing to 95 s.", "Our DFT code, HSE06 single point with band energies (20 atoms, 36 k-points, bands at 2 k-points): 4.2 min on 32 vCPUs (Intel Xeon).", "Our DFT code, r²SCAN DFPT Γ-point phonons, permittivity and Born charges with their ground state (20 atoms, 40 k-points, further k-points of its own for the field's response): 3.3 min on 16 vCPUs (Intel Xeon).", "pydefect, finite-size charge corrections, 256 runs: 1 to 3 s each on 4 vCPUs, summing to 9.0 min.", "Its runs, timed or not, include those on the perfect crystal, and any on an element, but not those behind its hull of competing phases."]}}